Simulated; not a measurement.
{"formula": "SrMgSn", "space_group": "Pnma", "property": "pair of antisites", "of": {"defect": "Mg and Sr on each other's sites", "charge": 0}, "method": {"name": "r²SCAN supercell, relaxed in a fixed cell", "program": "dft", "known_error": "It wasn't checked against measurement; in our tests larger cells changed it by up to 0.52 eV, and may change it by more where the two atoms aren't neighbours or leave their sites."}, "notes": ["Two nearby atoms of unlike elements, from among Mg, Sn and Sr, were exchanged in a supercell of 72 atoms that repeats every 12.1 Å, and all atoms were relaxed in the fixed cell.", "The values leave out spin–orbit coupling."], "caution": "The crystal's structure or ground state is in some doubt; see the notes after the results.", "values": {"energy_to_exchange_two_nearby_atoms_eV": 1.73}, "structure": {"cell": {"a": 8.209, "b": 4.888, "c": 8.856}, "sites": [["Sr", "4c", 0.0109, 0.25, 0.1895], ["Mg", "4c", 0.1474, 0.25, 0.5678], ["Sn", "4c", 0.2788, 0.25, 0.8931]], "relaxed_in": "r²SCAN", "starting_structure": "a measured one from the Crystallography Open Database"}, "ground_state": {"method": "r²SCAN", "program": "dft", "energy_above_hull_meV_per_atom": 0, "magnetic_order": "none"}, "notes_on_the_results": {"notes": ["The cheapest pair that stays exchanged is Mg–Sr (3.50 Å), whose exchange takes 1.73 eV.", "The mean distance to the atoms that were nearest to each site goes from 3.01 to 3.20 Å with Sr on Mg's site (4 Sn) and from 3.52 to 3.60 Å with Mg on Sr's site (1 Sr, 3 Mg and 5 Sn, which end at 3.00 to 4.30 Å). Those atoms are each site's nearest before the swap, and needn't be so afterwards. The distances that shorten by 0.4 Å or more, to under 3.6 Å, are 2 Mg–Sn from 3.46 to 3.03 Å and 1 Mg–Mg from 3.87 to 3.27 Å. One Mg atom moves by 0.8 Å.", "A learned potential (PET-OMat) gave DFT its first guesses, and found no other low minimum by pushing the atoms around this pair, leaving aside any in which it goes back. Also relaxed: Mg–Sr (3.75 Å), 0.12 eV higher; Mg–Sr (3.87 Å), 0.15 eV higher; Mg–Sr (3.53 Å), 0.17 eV higher; Mg–Sn (2.96 Å), 0.88 eV higher; Mg–Sn (3.05 Å), 0.99 eV higher; Mg–Sn (3.08 Å), 1.04 eV higher. Part of that comparison is only on the relaxation's coarser k-points. Sn–Sr (3.49 Å) doesn't count, since on relaxing one of the two atoms goes back to its own site. A further pair was relaxed only with that potential, which puts Sn–Sr (3.42 Å) higher, though it can misrank them.", "The remaining notes are on the crystal's structure and ground state.", "The ground state's bands, in r²SCAN, touch or overlap only slightly, and that functional can close a real gap."]}, "run_times": {"this_property": ["The learned potential PET-OMat, relaxations of a supercell with an antisite pair (72 atoms, 9 defect positions): 51 s on 16 vCPUs (AMD EPYC).", "r²SCAN relaxation in a fixed cell, 10 runs (72 atoms, 4 k-points): from 33 s (4 steps) to 3.0 min (5 steps) on 16 vCPUs, summing to 14 min.", "r²SCAN single point, 19 runs (72 atoms): from 46 s to 2.9 min (both of those: 4 k-points, spin-polarised) on 16 vCPUs, summing to 26 min.", "r²SCAN single point, 2 runs (12 atoms): 9 s (24 k-points) and 18 s (162 k-points) on 4 vCPUs (AMD EPYC).", "Together these used 11 vCPU-hours.", "Its runs, timed or not, include those on the perfect crystal."]}}